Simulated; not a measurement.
{"subject": "BP with S on 6.25% of the P sites (2.7×10²¹ cm⁻³)", "series": ["Dopants on 6.25% of the P sites of BP (2.7×10²¹ cm⁻³)", "S on P in BP"], "host": {"name": "BP", "space_group": "F-43m", "conventional_vectors_ang": {"a": [4.536, 0.0, 0.0], "b": [0.0, 4.536, 0.0], "c": [0.0, 0.0, 4.536]}, "about": "Its lattice was relaxed beforehand in our DFT code, with r²SCAN.", "conduction_edge_at": "0.82 of the way from Γ to X", "valence_edge_at": "Γ"}, "cell": {"about": "One neutral dopant in a periodic cell with the undoped lattice, so the dopants form an ordered array, all of them substitutional, with no pairs, clusters or compensating defects. It doesn't show whether so much can be dissolved, or how much of it would be active in a real sample. In particular, one neutral dopant can't form a negative DX centre by taking another's electron.", "formula": "B16P15S", "nearest_dopants_apart_ang": 7.9, "vectors_ang": [[-4.536, 4.536, 4.536], [4.536, -4.536, 4.536], [4.536, 4.536, -4.536]]}, "structure": {"method": "r²SCAN in VASP 6.6.1 (our patched build), on a k-mesh of 4×4×4, shifted off Γ, with our own optimiser. PBEsol first relaxed 6 starts with no symmetry in a cell of 64 atoms: the dopant on its site, with its neighbours moved out or in, with a bond broken in either of two ways, and shaken. r²SCAN then relaxed the lowest few there, each with the symmetry that it nearly had, and the best once more with no symmetry and a bond stretched. The lowest, and up to three others that might be lower at this concentration, were then relaxed in this cell. A form with less symmetry is taken only if it's lower by about 0.03 eV. In r²SCAN, a dopant whose valence differs from the replaced atom's began with a moment, and unless one is given lost it, or was lower without it. A hybrid's own relaxation, which wasn't run, might trap a carrier that this leaves free.", "site": "P site, beside 4 B", "point_group": "-43m", "keeps_the_site's_symmetry": true, "dopant's_move_ang": 0.0, "bonds_ang": ["B 1.995", "B 1.995", "B 1.995", "B 1.995"], "the_replaced_atom's_bonds_ang": ["B 1.964", "B 1.964", "B 1.964", "B 1.964"], "atoms_near_the_dopant_ang": ["S 0.000 0.000 0.000", "B -1.152 -1.152 -1.152", "B 1.152 1.152 -1.152", "B 1.152 -1.152 1.152", "B -1.152 1.152 1.152", "P -0.011 -2.270 2.270", "P -0.011 2.270 -2.270", "P -2.270 -0.011 2.270", "P 2.270 2.270 0.011", "P 2.270 0.011 2.270", "P -2.270 2.270 -0.011", "P 0.011 2.270 2.270", "P 0.011 -2.270 -2.270", "P 2.270 -0.011 -2.270", "P 2.270 -2.270 -0.011", "P -2.270 0.011 -2.270", "P -2.270 -2.270 0.011", "B 1.136 -1.136 -3.402", "B 1.136 -3.402 -1.136", "B 1.136 3.402 1.136", "B 1.136 1.136 3.402", "B -1.136 -3.402 1.136", "B 3.402 -1.136 -1.136", "B -1.136 1.136 -3.402", "B -3.402 -1.136 1.136", "B -3.402 1.136 -1.136", "B -1.136 3.402 -1.136", "B -1.136 -1.136 3.402", "B 3.402 1.136 1.136"]}, "lattice_strain": {"method": "r²SCAN in VASP 6.6.1 (our patched build): the doped cell's stress, less the undoped cell's and corrected for the plane waves' cutoff and the forces left on its atoms, over the host's stiffness. This is the strain that would free the cell, to first order, averaged over the dopant's orientations. It includes the free carriers' own effect. The bands below are at the undoped lattice, and the gap's further change is the undoped host's under this strain, in r²SCAN.", "known_error": "Against measured lattices, for 17 dopants in Si, Ge, diamond, GaAs, GaSb and two oxides, the median error in the strain over the dopants' density was 0.25 Å³, or 9%, with every sign right, which passed our check. In those oxides, Nb's in SrTiO₃ was 1% too large, and Sn's in In₂O₃ 37% too small. It has no layered host.", "mean_linear_strain_percent": -0.047, "linear_strain_over_the_dopants'_density_ang3": -0.18, "gap's_further_change_eV": -0.002}, "bands": {"method": "Each method is a self-consistent run in VASP 6.6.1 (our patched build) on the structure above, with a Gaussian smearing of 0.08 eV and no spin–orbit coupling. Our own script unfolds its orbitals by projecting them on the host's Bloch states. A doped cell's band edge is where most of the weight of the host's edge state has gone, so the dopant's own states may lie in the gap beyond it. Where the dopant splits degenerate states, an edge or valley is the mean of those that fold onto one k-point of the cell. Changes are from the same cell with no dopant, and an edge's own shift is against the mean potential at the cores of the host's atoms beyond the dopant's neighbours. A share on an atom is that of the weight within all the atoms' spheres. Carriers count as free where over half of their orbital (or 35%, if that gives a whole number of them) lies on the host's few states nearest the edge, or nearly all on its nearest dozen, and the edge itself holds some. Two filled orbitals that share one such state evenly count as one. The plane waves reach 330 eV, with the PAW files B_GW, P_GW and S_GW. The undoped host's Fermi surface for that many carriers comes from fine k-meshes of its primitive cell, in the same method, at 0 K, and gives the rigid bands' values. The unfolded band's shift and slope at 4 pairs of k-points then give the values with the dopant, and those with the same carriers in a uniform background in its place. Those points lie away from the array's Bragg planes, on HSE06's surface for the nearest of 0.5, 1, 2 or 3 carriers in the cell. An ordered array also slows an orbital just by mixing in the host's states that it folds nearby, as a random alloy wouldn't. So the slope is divided by that which the same mixture of up to 14 of the nearest would have in the rigid bands. The Fermi level and the edges keep the array's repulsion between those states, except among nearly level ones, whose mean is taken. The optical mass is ne²/ε₀ωp², with ωp unscreened, so a measured plasma edge lies lower by about √ε∞. It has no enhancement by phonons. None of these functionals has the carriers' dynamical screening, which narrows a real doped crystal's gap, and only the hybrid has part of their exchange.", "known_error": "The masses missed our check against measured plasma energies: for 10 pairs of host and dopant, HSE06's median error was 32%, and the meta-GGAs' 19 to 34%. In HSE06, Mo in In₂O₃ got no mass, and counts as a miss. P in Ge was within 1%, Sn in In₂O₃ about 10% too light, C in GaAs 45% too heavy, and Nb in SrTiO₃ 65% too light. Two labs' masses for Al in ZnO themselves differ by a factor of 1.8. The rise of the absorption edge, or of the Fermi level over the valence edge, missed our check: for 10 donors in oxides and GaN, HSE06's was always above the measured one, by a median of 0.24 eV, or 82%, and the meta-GGAs' by 0.23 to 0.29 eV. It had the right order in 39 of the 41 pairs of one lab's samples that differ by over 0.05 eV. The gap's narrowing by carriers missed our check: for Si in β-Ga₂O₃ and Zn in GaAs, HSE06 gave only about 12% of that inferred from measurements, and the meta-GGAs about 5%. In our tests on F in ZnO and Al in Si, a cutoff of 620 eV with finer grids moved the meta-GGAs' change of gap, Fermi level and mass by at most 1%. For Al in 54 atoms of Si, a finer k-mesh moved HSE06's by 3%, 1% and under 1%. The array's shape matters. For 147 dopants in two shapes of cell, scaled to one concentration, r²SCAN's change of gap differed by a median of 0.012 eV (28% of it), and for one in ten by over 0.04 eV, or more than its own size. Between two shapes of cell, for 120 donors and acceptors in r²SCAN, the dopant's effect on the Fermi level differed by a median of 0.006 eV (2% of its depth), and for one in ten by over 0.04 eV (9%). Its effect on the mass differed by under 4% of the mass for nine in ten.", "HSE06, a screened hybrid": {"k_mesh": "3×3×3, through Γ", "spin": "It was run without spin.", "outcome": "Each dopant gives 1 free electron to the host's conduction band, or 2.7×10²¹ cm⁻³.", "undoped_gap_eV": 1.962, "gap_change_eV": -0.033, "conduction_edge": {"shift_eV": -0.188, "weight_kept_percent": 97, "on_the_dopant_percent": 6.2}, "valence_edge": {"shift_eV": -0.155, "weight_kept_percent": 98, "on_the_dopant_percent": 2.3}, "free_electrons": {"with_the_dopant": {"fermi_level_above_the_conduction_edge_eV": 0.463, "fermi_level_above_the_valence_edge_eV": 2.393, "optical_mass_in_electron_masses": 0.435, "unscreened_plasma_energy_eV": 2.91}, "undoped_in_a_uniform_background": {"gap_change_eV": -0.07, "fermi_level_above_the_conduction_edge_eV": 0.486, "optical_mass_in_electron_masses": 0.424, "unscreened_plasma_energy_eV": 2.95}, "undoped_with_rigid_bands": {"fermi_level_above_the_conduction_edge_eV": 0.476, "optical_mass_in_electron_masses": 0.432, "unscreened_plasma_energy_eV": 2.92, "states_at_the_fermi_level_per_eV_cm3": 9.5e+21}}, "band_at_the_fermi_surface": {"slope_over_the_undoped_band's": 0.99, "at_each_pair_of_k_points": [0.98, 1.0, 1.0, 0.99], "with_only_the_seven_nearest_put_down_to_the_array": 0.98, "with_the_array's_own_slowing": 0.96, "weight_kept_percent": 92, "on_the_dopant_percent": 7.0, "mostly_in_its_shell": "s", "on_the_replaced_atom_when_undoped_percent": 3.9}}, "r²SCAN, a meta-GGA": {"k_mesh": "6×6×6, shifted off Γ", "spin": "It was run without spin.", "outcome": "Each dopant gives 1 free electron to the host's conduction band, or 2.7×10²¹ cm⁻³.", "undoped_gap_eV": 1.411, "gap_change_eV": 0.012, "conduction_edge": {"shift_eV": -0.146, "weight_kept_percent": 97, "on_the_dopant_percent": 6.4}, "valence_edge": {"shift_eV": -0.158, "weight_kept_percent": 98, "on_the_dopant_percent": 2.3}, "free_electrons": {"with_the_dopant": {"fermi_level_above_the_conduction_edge_eV": 0.446, "fermi_level_above_the_valence_edge_eV": 1.869, "optical_mass_in_electron_masses": 0.453, "unscreened_plasma_energy_eV": 2.85}, "undoped_in_a_uniform_background": {"gap_change_eV": -0.02, "fermi_level_above_the_conduction_edge_eV": 0.469, "optical_mass_in_electron_masses": 0.441, "unscreened_plasma_energy_eV": 2.89}, "undoped_with_rigid_bands": {"fermi_level_above_the_conduction_edge_eV": 0.468, "optical_mass_in_electron_masses": 0.442, "unscreened_plasma_energy_eV": 2.89, "states_at_the_fermi_level_per_eV_cm3": 9.4e+21}, "rigid_bands'_change_with_spin_orbit_coupling": {"fermi_level's_depth_eV": 0.0, "optical_mass_percent": 0}}, "band_at_the_fermi_surface": {"slope_over_the_undoped_band's": 0.97, "at_each_pair_of_k_points": [0.96, 0.98, 0.98, 0.98], "with_only_the_seven_nearest_put_down_to_the_array": 0.97, "with_the_array's_own_slowing": 0.94, "weight_kept_percent": 93, "on_the_dopant_percent": 7.1, "mostly_in_its_shell": "d", "on_the_replaced_atom_when_undoped_percent": 3.9}}, "TASK, a meta-GGA made for band gaps": {"k_mesh": "6×6×6, shifted off Γ", "spin": "It was run without spin.", "outcome": "Each dopant gives 1 free electron to the host's conduction band, or 2.7×10²¹ cm⁻³.", "undoped_gap_eV": 1.479, "gap_change_eV": 0.013, "conduction_edge": {"shift_eV": -0.161, "weight_kept_percent": 98, "on_the_dopant_percent": 6.3}, "valence_edge": {"shift_eV": -0.174, "weight_kept_percent": 98, "on_the_dopant_percent": 2.5}, "free_electrons": {"with_the_dopant": {"fermi_level_above_the_conduction_edge_eV": 0.475, "fermi_level_above_the_valence_edge_eV": 1.966, "optical_mass_in_electron_masses": 0.426, "unscreened_plasma_energy_eV": 2.95}, "undoped_in_a_uniform_background": {"gap_change_eV": -0.038, "fermi_level_above_the_conduction_edge_eV": 0.5, "optical_mass_in_electron_masses": 0.415, "unscreened_plasma_energy_eV": 2.98}, "undoped_with_rigid_bands": {"fermi_level_above_the_conduction_edge_eV": 0.496, "optical_mass_in_electron_masses": 0.417, "unscreened_plasma_energy_eV": 2.98, "states_at_the_fermi_level_per_eV_cm3": 8.7e+21}}, "band_at_the_fermi_surface": {"slope_over_the_undoped_band's": 0.98, "at_each_pair_of_k_points": [0.96, 0.98, 0.98, 0.98], "with_only_the_seven_nearest_put_down_to_the_array": 0.97, "with_the_array's_own_slowing": 0.95, "weight_kept_percent": 94, "on_the_dopant_percent": 7.0, "mostly_in_its_shell": "d", "on_the_replaced_atom_when_undoped_percent": 3.9}}, "LAK, a meta-GGA made for gaps and bonding": {"k_mesh": "6×6×6, shifted off Γ", "spin": "It was run without spin.", "outcome": "Each dopant gives 1 free electron to the host's conduction band, or 2.7×10²¹ cm⁻³.", "undoped_gap_eV": 1.767, "gap_change_eV": 0.005, "conduction_edge": {"shift_eV": -0.155, "weight_kept_percent": 97, "on_the_dopant_percent": 6.7}, "valence_edge": {"shift_eV": -0.161, "weight_kept_percent": 98, "on_the_dopant_percent": 2.2}, "free_electrons": {"with_the_dopant": {"fermi_level_above_the_conduction_edge_eV": 0.436, "fermi_level_above_the_valence_edge_eV": 2.209, "optical_mass_in_electron_masses": 0.463, "unscreened_plasma_energy_eV": 2.82}, "undoped_in_a_uniform_background": {"gap_change_eV": -0.022, "fermi_level_above_the_conduction_edge_eV": 0.462, "optical_mass_in_electron_masses": 0.45, "unscreened_plasma_energy_eV": 2.86}, "undoped_with_rigid_bands": {"fermi_level_above_the_conduction_edge_eV": 0.46, "optical_mass_in_electron_masses": 0.451, "unscreened_plasma_energy_eV": 2.86, "states_at_the_fermi_level_per_eV_cm3": 9.4e+21}}, "band_at_the_fermi_surface": {"slope_over_the_undoped_band's": 0.97, "at_each_pair_of_k_points": [0.95, 0.98, 0.98, 0.98], "with_only_the_seven_nearest_put_down_to_the_array": 0.96, "with_the_array's_own_slowing": 0.94, "weight_kept_percent": 92, "on_the_dopant_percent": 7.5, "mostly_in_its_shell": "d", "on_the_replaced_atom_when_undoped_percent": 4.0}}, "agreement": "The methods agree on the number of free carriers. At the undoped lattice the gap narrows in HSE06, and widens in r²SCAN and TASK, and changes by no more than 0.01 eV in LAK. Against the rigid bands', the optical mass changes by no more than 8% in HSE06, r²SCAN, TASK and LAK."}, "run_times": ["PBEsol relaxation of a doped cell in VASP, 6 runs (64 atoms): 140 to 246 s each on 8 vCPUs (AMD EPYC, Intel Xeon).", "r²SCAN relaxation of a doped cell in VASP (64 atoms): 459 s on 16 vCPUs (AMD EPYC).", "r²SCAN relaxation of a doped cell in VASP (64 atoms): 660 s on 32 vCPUs (AMD EPYC).", "r²SCAN relaxation of a doped cell in VASP (32 atoms): 116 s on 8 vCPUs (AMD EPYC).", "r²SCAN bands of the doped cell in VASP (32 atoms): 131 s on 8 vCPUs (AMD EPYC).", "r²SCAN stress of the doped cell in VASP (32 atoms): 230 s on 8 vCPUs (AMD EPYC).", "r²SCAN stress of the undoped cell in VASP (32 atoms): 216 s on 8 vCPUs (AMD EPYC).", "r²SCAN bands of the undoped cell in VASP (32 atoms): 206 s on 8 vCPUs (Intel Xeon).", "r²SCAN bands of the undoped cell with carriers in a uniform background in VASP (32 atoms): 232 s on 8 vCPUs (Intel Xeon).", "TASK bands of the doped cell in VASP (32 atoms): 187 s on 8 vCPUs (AMD EPYC).", "TASK bands of the undoped cell in VASP (32 atoms): 179 s on 8 vCPUs (AMD EPYC).", "TASK bands of the undoped cell with carriers in a uniform background in VASP (32 atoms): 239 s on 8 vCPUs (AMD EPYC).", "LAK bands of the doped cell in VASP (32 atoms): 269 s on 8 vCPUs (AMD EPYC).", "LAK bands of the undoped cell in VASP (32 atoms): 235 s on 8 vCPUs (Intel Xeon).", "LAK bands of the undoped cell with carriers in a uniform background in VASP (32 atoms): 226 s on 8 vCPUs (AMD EPYC).", "HSE06 bands of the doped cell in VASP (32 atoms): 501 s on 32 vCPUs (Intel Xeon).", "HSE06 bands of the undoped cell in VASP (32 atoms): 637 s on 32 vCPUs (AMD EPYC).", "HSE06 bands of the undoped cell with carriers in a uniform background in VASP (32 atoms): 627 s on 32 vCPUs (AMD EPYC)."]}